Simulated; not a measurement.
{"formula": "LuZrSb", "space_group": "I4/mmm", "property": "magnetic moments under pressure", "method": {"name": "r²SCAN, from cells of slightly less and more volume with the shape and atoms relaxed, at 0 K", "program": "dft", "known_error": "In our tests of r²SCAN on three strongly magnetic metals, the net moment's fall with pressure was within 12% of the measured one in two of them, but three times too small in YFe₂, and in 29 crystals whose d ln m/d ln V was 1 or more, another meta-GGA found no magnetic order in half, and typically differed by a factor of two in the rest."}, "notes": ["The values leave out spin–orbit coupling.", "The remaining notes are on the crystal's structure and ground state.", "A real form can lie above another if it is made at high pressure or temperature. DFT can also misrank two forms, as r²SCAN puts rutile above anatase, and hcp Co above bcc."], "caution": "The crystal's structure or ground state is in some doubt; see the notes after the results.", "values": {"log_moment_slope_with_log_volume": null, "hydrostatic_bulk_modulus_GPa": 85.9}, "structure": {"cell": {"a": 4.239, "c": 16.272}, "sites": [["Lu", "4e", 0, 0, 0.1751], ["Zr", "4c", 0, 0.5, 0], ["Sb", "4e", 0, 0, 0.3636]], "relaxed_in": "r²SCAN", "starting_structure": "a calculated one from the Materials Project"}, "ground_state": {"method": "r²SCAN", "program": "dft", "energy_above_hull_meV_per_atom": 12, "magnetic_order": "ferromagnetic", "kind_of_order_is_decided_in_this_method": false}, "notes_on_the_results": {"notes": ["With 2% less and more volume (steps of 0.02 in ln V), and the shape and atoms relaxed, in the same magnetic order, the pressure changes by +1.79 and −1.65 GPa, which is a bulk modulus of 85.9 GPa. Each 1% of volume changes a by 0.38% and c by 0.25%.", "The moments are too weak for a slope, at 0.031 μB per atom. From the squeezed cell to the stretched one, the integral of the spin density's size is 0.000, 0.031 and 0.062 μB per atom.", "The remaining notes are on the crystal's structure and ground state.", "The crystal lies 12 meV per atom above another structure of this formula, one from our own calculations in space group P4/nmm.", "DFT often gives a metal weak moments that the real one lacks, so this one's may not be real."]}, "run_times": {"this_property": ["r²SCAN relaxation in a fixed cell, 5 runs (6 atoms, 576 k-points, spin-polarised): from 16 s (1 step) to 41 s (4 steps) on 16 vCPUs (AMD EPYC), summing to 2.2 min."]}}